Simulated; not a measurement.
{"formula": "NiCu14Au", "space_group": "Amm2", "property": "Mössbauer parameters", "of": {"nucleus": "197Au"}, "method": {"name": "r²SCAN", "program": "dft", "known_error": "Those of linear gold(I) were 11 to 38% too small, and those of square-planar gold(III) up to 1.9 mm/s off, most of all where the measured one is near zero."}, "notes": ["Spin–orbit coupling is left out, which can move the gradients at and beside Au. In our tests it moved some heavy elements' by next to nothing, and Bi's in Bi₂Se₃ by over half.", "The line was fitted to shifts from −1.47 to +2.45 mm/s, so one outside that range may be further off."], "values": {"sites": {"Au": {"isomer_shift_mm_per_s": null, "quadrupole_splitting_mm_per_s": -0.96, "Vzz_1e21_V_per_m2": -8.7, "asymmetry": 0.47, "Vzz_axis": "along b (towards a neighbouring Ni)"}}}, "structure": {"cell": {"a": 8.342, "b": 5.126, "c": 8.832}, "sites": [["Ni", "2a", 0, 0, 0], ["Cu", "2b", 0.5, 0, 0.1649], ["Cu", "2b", 0.5, 0, 0.6655], ["Cu", "4c", 0.2493, 0, 0.8329], ["Cu", "4c", 0.2568, 0, 0.3296], ["Cu", "4d", 0, 0.2493, 0.2494], ["Cu", "4e", 0.5, 0.2486, 0.9142], ["Cu", "8f", 0.2557, 0.2448, 0.0831], ["Au", "2a", 0, 0, 0.4997]], "relaxed_in": "r²SCAN", "starting_structure": "a calculated one from the Alexandria database"}, "ground_state": {"method": "r²SCAN", "program": "dft", "energy_above_hull_meV_per_atom": 27, "magnetic_order": "none"}, "notes_on_the_results": {"notes": ["The parameters are for atoms at rest. Velocities are for the γ ray of 77.3 keV. The splitting has the sign of eQVzz, for the ground level's tabulated quadrupole moment Q of +547 mb (Stone, IAEA, INDC(NDS)-0833, 2021).", "At Au the isomer shift comes out as +3.26 mm/s.", "At Au, a coarser mesh of k-points changes the quadrupole splitting by 0.05 mm/s.", "By Löwdin's projections in the DFT code, Au's d orbitals hold 9.71 electrons, and dxy + dx²−y² − (dxz + dyz)/2 − dz² is +0.02, with z along the axis of Vzz. These counts move charge from anions to cations, so they compare only between sites with like neighbours, and to about 0.03 electron. A positive imbalance makes Vzz more positive, but uneven p orbitals, which aren't counted, often outweigh it.", "The isomer shift is against a source in Pt, from the density at the nucleus by a straight line that is fitted to the measured shifts of 12 sites. It misses those by nearly a fifth of their range, so the shift isn't given as a value."]}, "run_times": {"this_property": ["r²SCAN single point with electric field gradients (16 atoms, 1,080 k-points): 5.5 min on 4 vCPUs (Intel Xeon).", "r²SCAN single point with electric field gradients on a coarser k-mesh as a check (16 atoms, 500 k-points): 97 s on 4 vCPUs (Intel Xeon).", "r²SCAN single point (16 atoms, 1,200 k-points): 53 s on 16 vCPUs (AMD EPYC).", "Together these used 43 vCPU-minutes."]}}